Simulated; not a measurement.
{"formula": "Cs2U2W2O13", "space_group": "P-1", "property": "refractive index and optical absorption", "method": {"name": "r²SCAN by independent particles, moved to HSE06's gap, without excitons, local fields, phonons or spin–orbit coupling", "program": "dft", "known_error": "In our tests on 54 crystals with direct gaps over 1.2 eV, it missed the refractive index measured below the gap by 3% on average, while Abbe numbers were about a quarter too high, and absorption near the edge was often only half the measured."}, "notes": ["The onsets share the error of HSE06's gap.", "The remaining notes are on the crystal's structure and ground state.", "Where empty 5f levels set the gap, that in r²SCAN can be far narrower than a hybrid functional's, and we haven't tested it against measurement.", "With spin–orbit coupling a gap in r²SCAN is usually too narrow, so it needn't be nearer the real one than the gap without."], "caution": "Some of these results are doubtful; see the notes after them.", "values": {"refractive_index_at_long_wavelengths": 1.86, "electronic_permittivity": 3.45, "refractive_index_at_589_nm": 1.9, "refractive_index_at_589_nm_by_polarisation": {"at 5° from c": 1.88, "at 21° from a": 1.92, "at 41° from b": 1.92}, "birefringence_at_long_wavelengths": 0.058, "birefringence_at_589_nm": 0.041, "abbe_number": 26, "onset_of_direct_absorption_at_1_per_μm_eV": 3.95, "onset_above_band_gap_eV": 0.0, "onset_of_direct_absorption_at_10_per_μm_eV": 4.42, "direct_absorption_at_589_nm_per_μm": 0, "efficiency_of_an_ideal_solar_cell_0.5_μm_thick_by_direct_absorption_percent": 0.0}, "structure": {"cell": {"a": 7.773, "b": 9.614, "c": 10.308, "alpha": 90.79, "beta": 94.33, "gamma": 109}, "sites": [["Cs", "2i", 0.0831, 0.377, 0.3187], ["Cs", "2i", 0.0922, 0.876, 0.1433], ["U", "2i", 0.4904, 0.6864, 0.9281], ["U", "2i", 0.502, 0.8142, 0.5741], ["W", "2i", 0.355, 0.4009, 0.7042], ["W", "2i", 0.3643, 0.0309, 0.7856], ["O", "2i", 0.1322, 0.3972, 0.666], ["O", "2i", 0.1503, 0.9229, 0.8286], ["O", "2i", 0.246, 0.62, 0.9277], ["O", "2i", 0.2605, 0.7399, 0.5303], ["O", "2i", 0.2563, 0.1161, 0.3814], ["O", "2i", 0.2641, 0.2411, 0.0727], ["O", "2i", 0.2859, 0.1951, 0.7454], ["O", "2i", 0.4456, 0.0438, 0.6143], ["O", "2i", 0.4674, 0.8731, 0.7915], ["O", "2i", 0.4609, 0.4324, 0.8807], ["O", "2i", 0.4612, 0.3629, 0.5655], ["O", "2i", 0.4724, 0.6097, 0.7048], ["O", "2i", 0.4858, 0.8668, 0.0791]], "relaxed_in": "r²SCAN", "starting_structure": "a measured one from the Crystallography Open Database"}, "ground_state": {"method": "r²SCAN", "program": "dft", "energy_above_hull_meV_per_atom": 0, "magnetic_order": "none"}, "notes_on_the_results": {"notes": ["Every transition is moved up by 1.47 eV, which makes the least direct gap 3.95 eV, as in HSE06. That is also its band gap, to within 0.02 eV.", "The transition across r²SCAN's least direct gap, at Γ, is weak: its Kane energy 2|p|²/m is 0.20 eV, as a mean over polarisations. The first transition at that point whose mean Kane energy is 1 eV or more lies 2.67 eV higher.", "Some polarisation reaches 1 per μm at 3.95 eV, and at 4.40 eV all of them do, a spread of 0.45 eV. The first polarisation lies at 15° from c and the last perpendicular to the bc plane, 89° apart.", "Up to 11 eV, the mean ε₂, smoothed by 0.1 eV, has peaks of 2.1 at 5.1 eV, 2.5 at 6.7 eV and 3.6 at 8.9 eV.", "With an empty 5f shell, the real absorption can begin far under HSE06's gap. UO₃'s begins about 1 eV under it (Wei et al., Chem. Sci. 16, 6744, 2025), and uranyl salts absorb from 2.5 eV (Skrodzki et al., Sci. Rep. 8, 11629, 2018), though our HSE06 gives UO₂F₂ a gap of 5.0 eV. If p, d or f levels of uranium and W form a band edge, spin–orbit coupling mixes them, which can brighten a weak or forbidden transition, though not one that parity forbids, and can shrink the spread between polarisations. r²SCAN misplaces the f levels of uranium, so the transitions from or to them are unreliable.", "Spin–orbit coupling, which is left out, narrows the least direct gap by 0.20 eV, and may move the onsets by as much.", "A uranyl group also absorbs light from about 2.5 eV (Skrodzki et al., 2018, Sci. Rep. 8, 11629), by an excitation within the group, which a band gap leaves out.", "The remaining notes are on the crystal's structure and ground state.", "The ground state's band edges weren't searched for again with spin–orbit coupling, so its gap with that may be too wide."]}, "run_times": {"this_property": ["HSE06 single point with band energies (38 atoms, 12 k-points, bands at 7 k-points): 7.9 min on 32 vCPUs (AMD EPYC).", "r²SCAN single point with independent-particle optics (38 atoms, 24 k-points, 12-point k-mesh for the optics, 361 bands, k·p interpolation between the k-points): 1.8 min on 16 vCPUs (AMD EPYC).", "r²SCAN single point with independent-particle optics (38 atoms, 24 k-points, 1 k-point for the optics, 127 empty bands): 49 s on 16 vCPUs (AMD EPYC).", "Together these used 4.9 vCPU-hours."]}}